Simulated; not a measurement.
{"property": "how strain changes a hop's barrier", "host": "fluorite-type CoSi2", "formula": "CoSi2", "defect": "In on a site of Co paired with a vacancy of Co", "symbol": "In_Co–v_Co", "method": "Plane-wave PAW DFT, in a supercell of 96 sites with 5×5×5 k-points, Methfessel–Paxton smearing of 0.2 eV and the defect's own symmetry, at 0 K and without vibrations, dispersion or spin–orbit coupling. The starts are the lowest form and the highest saddle of the lowest path for long-range travel that a search with elastic bands had found in r²SCAN, without strain and with an older build. That path keeps the vacancy within 5.2 Å of the guest. PBEsol relaxed the atoms to 0.005 eV/Å without strain, and to 0.01 at each strain of the series. The saddle, to twice those forces, came from a minimum-mode search on 2×2×2 k-points that tested its curvature and order once but not its ends, and was mostly followed by relaxations across that mode and our own Newton steps along it. r²SCAN and RPBE each moved the atoms again, without strain. Each method has its own lattice and elastic constants, and its cutoff's middle is 390 eV in PBEsol, 570 eV in r²SCAN and 390 eV in RPBE. Each relaxed cell was searched for lower electronic states of that symmetry. A strained one starts from the unstrained structure and magnetic order, so another form may come lower under strain. Dipoles come from the stress less the perfect supercell's, averaged over the defect's own symmetry.", "known_error": "This kind missed its check against measurements. The main methods missed five measured migration volumes, all small and four of them in metals, by 93% of their mean size on average, and one in its sign. PBEsol came within 15% on average of ten activation volumes of diffusion in Cu, Ag, Au and Al, but those are mostly the vacancy's formation. Five interstitials' anisotropies at rest in bcc metals came within 4% on average, though four were measured only as one range. No compound or saddle's anisotropy was checked. The k-mesh suits the barrier and the migration volume, in which its error mostly cancels, but is coarse for each state's own relaxation volume and dipole. ", "definitions": "Strain and stress are positive in tension. The conventional cell's a lies along x and its b in the plane of x and y, and tensors are listed as xx, yy, zz, yz, xz and xy. The elastic dipole is minus the formation energy's slope in the strain, with the atoms' chemical potentials fixed. The relaxation volume is that energy's slope in the pressure, where 1 Å³ is 6.24 meV/GPa. It's the crystal's change of volume at a fixed number of sites. An atom's listed neighbours are only its nearest, and may leave out bonds that are over about a tenth longer. So these volumes and the series leave out the new site that a vacancy's atom may take elsewhere, which its formation volume and enthalpy would include. The barrier is the saddle's energy over the lowest form's, which needn't lie beside it, and leaves out the defect's formation. The migration dipole is the saddle's less the mean over the lowest form's orientations, and a positive migration volume means that pressure raises the barrier. Under biaxial strain the crystal is a film on the named plane with a free face, and under uniaxial stress a bar along the named direction with free sides, both by linear elasticity. Slopes are for the printed orientation under each equivalent plane or direction. The series takes at each sign the one that lowers the energy most, as if the defect could turn, and does so for the form and the saddle separately, so it gives the easiest copy of this hop, which needn't be enough for long-range travel. The barrier's slopes hold only while a strain splits the lowest form's orientations by less than kT.", "notes": [], "host_crystal": {"space_group": "Fm-3m", "a_b_c_Å": {"PBEsol": [5.312, 5.312, 5.312], "r²SCAN": [5.315, 5.315, 5.315], "RPBE": [5.391, 5.391, 5.391]}, "volume_per_atom_Å3": {"PBEsol": 12.49, "r²SCAN": 12.51, "RPBE": 13.05}, "bulk_modulus_GPa": {"PBEsol": 194, "r²SCAN": 197, "RPBE": 171}, "elastic_constants_in_PBEsol_GPa": {"C11": 263, "C12": 160, "C44": 96}}, "lowest_form": {"structure_in_PBEsol": {"point_group_within_0.04_Å": "m", "in_words": "One In has 2 Co at 2.51 Å and 4 Si at 2.58 to 2.63 Å, and lies 0.46 Å from a site of Si, which in the perfect crystal has 4 neighbours at a mean 2.30 Å. One Si has 7 Si at 2.41 to 2.48 Å and 1 In at 2.63 Å, and lies on a site of Co, which in the perfect crystal has 8 neighbours at a mean 2.30 Å. A site of Co, which in the perfect crystal has 8 neighbours at a mean 2.30 Å, is empty, with 1 In at 1.85 Å, 5 Si at 2.21 to 2.32 Å and 2 Si at 2.50 Å from its middle.", "nearest_atoms_Å": ["Si -1.46 1.46 -0.40", "In 0.21 -0.21 0.76", "Si 2.52 -2.52 -1.64", "Si 2.56 -2.56 0.98", "Si -0.09 -2.60 -1.69", "Si 2.60 0.09 -1.69", "Si -0.02 0.02 -1.83", "Si -2.85 2.85 -1.79", "Si 0.00 2.83 -1.79", "Si -2.84 2.84 1.05", "Si -2.83 0.00 -1.79", "Si -2.81 -0.01 1.05", "Si 0.01 2.81 1.05", "Si 2.75 0.16 1.06", "Si -0.16 -2.75 1.06", "Co -1.43 -1.30 2.32", "Co 1.30 1.43 2.32"]}, "Bader_charges_and_volumes_in_PBEsol": "In +0.38 e and 17.1 Å³; Si -0.57 e and 15.6 Å³; the perfect host's Co -1.17 e and 13.5 Å³; the perfect host's Si +0.58 e and 12.0 Å³", "elastic_dipole_eV": {"PBEsol": [14.9, 14.9, 13.3, -1.4, 1.4, 0.8], "r²SCAN": [15.9, 15.9, 14.5, -1.5, 1.5, 1.1], "RPBE": [14.4, 14.4, 12.9, -1.3, 1.3, 0.6]}, "relaxation_volume_Å3": {"PBEsol": 11.8, "r²SCAN": 12.5, "RPBE": 13.0}}, "saddle": {"structure_in_PBEsol": {"point_group_within_0.04_Å": "1", "in_words": "One In has 4 Si at 2.48 to 2.69 Å and 2 Co at 2.50 to 2.53 Å, and lies 0.54 Å from a site of Si, which in the perfect crystal has 4 neighbours at a mean 2.30 Å. One Si has 7 Si at 2.41 to 2.47 Å and 1 In at 2.69 Å, and lies on a site of Co, which in the perfect crystal has 8 neighbours at a mean 2.30 Å. One Co lies between the sites, with 3 Si at 2.08 to 2.16 Å. A site of Co, which in the perfect crystal has 8 neighbours at a mean 2.30 Å, is empty, with 1 In at 1.76 Å and 7 Si at 2.18 to 2.48 Å from its middle. A site of Co, which in the perfect crystal has 8 neighbours at a mean 2.30 Å, is empty, with 5 Si at 2.24 to 2.41 Å, 1 In at 2.47 Å and 2 Si at 2.59 to 2.64 Å from its middle. The host's other largest moves are Si by 0.38 Å and Si by 0.33 Å.", "nearest_atoms_Å": ["Si -1.72 0.86 -1.37", "Co -0.41 0.90 1.54", "In 0.07 -0.79 -0.23", "Si -0.34 2.43 2.95", "Si -0.33 -0.73 2.90", "Si -0.23 2.31 -0.09", "Si 2.31 -3.06 -2.56", "Si 2.27 2.16 2.68", "Si 2.31 -0.49 2.72", "Si -0.31 -3.15 -2.60", "Si 2.34 -3.16 0.03", "Si -0.26 -0.56 -2.76", "Si 2.40 -0.49 -2.65", "Si 2.38 2.20 0.01", "Si 2.52 -0.47 0.04", "Si -3.10 2.27 -2.76", "Si -3.08 -0.56 -2.77", "Si -3.04 -0.54 0.12", "Si -3.10 2.23 0.10", "Si -0.22 2.26 -2.71"]}, "Bader_charges_and_volumes_in_PBEsol": "In +0.30 e and 17.4 Å³; Si -0.53 e and 15.2 Å³; Co -0.73 e and 14.1 Å³", "elastic_dipole_eV": {"PBEsol": [18.3, 19.6, 23.9, -1.7, 2.9, 1.2], "r²SCAN": [20.2, 21.1, 25.5, -1.7, 3.1, 1.1], "RPBE": [18.4, 19.0, 23.2, -1.5, 2.8, 1.0]}, "relaxation_volume_Å3": {"PBEsol": 17.0, "r²SCAN": 18.1, "RPBE": 18.9}}, "hop": {"largest_moves_between_its_ends": "Co by (-2.7, 0.0, -0.4) Å", "barrier_eV": {"PBEsol": 3.04, "r²SCAN": 3.2, "RPBE": 2.79}, "migration_dipole_eV": {"PBEsol": [3.9, 5.3, 9.5, -1.7, 2.9, 1.2], "r²SCAN": [4.8, 5.7, 10.1, -1.7, 3.1, 1.1], "RPBE": [4.5, 5.1, 9.3, -1.5, 2.8, 1.0]}, "migration_volume_Å3": {"PBEsol": 5.1, "r²SCAN": 5.6, "RPBE": 5.9}, "slopes_of_the_barrier": {"meV_per_%_of_biaxial_strain": {"(0 0 1)": {"PBEsol": 25, "r²SCAN": 16, "RPBE": 20}, "(0 1 0)": {"PBEsol": -70, "r²SCAN": -80, "RPBE": -74}, "(1 0 0)": {"PBEsol": -101, "r²SCAN": -100, "RPBE": -87}}, "meV_per_%_of_strain_under_uniaxial_stress": {"[1 0 0]": {"PBEsol": 17, "r²SCAN": 11, "RPBE": 10}, "[0 1 0]": {"PBEsol": -2, "r²SCAN": -1, "RPBE": 2}, "[0 0 1]": {"PBEsol": -61, "r²SCAN": -61, "RPBE": -56}}}, "classical_rates_with_an_assumed_prefactor_of_1e13_per_s": {"at_400_°C": {"log10_of_hops_per_s": {"PBEsol": -9.7, "r²SCAN": -11.0, "RPBE": -7.9}, "factor_at_1_GPa_of_pressure": {"PBEsol": 0.58, "r²SCAN": 0.55, "RPBE": 0.53}, "range_of_the_methods_in_decades": 3.1}}}, "agreement_of_the_methods": "Each of the defect's volumes and slopes has 3 methods. Of the 8 that aren't close to zero, they agree on every sign, and their range is a median 13% of the largest size.", "series_in_PBEsol": {"hydrostatic_pressure": {"volume_change_%": [-1.5, 0.0, 1.5], "pressure_GPa": [3.02, 0.0, -2.81], "lowest_form": {"mean_distance_from_In_to_its_2_nearest_Co_Å": [2.498, 2.513, 2.528], "mean_distance_from_an_empty_site_of_Co_to_its_neighbours_less_any_that_has_left_its_site_Å": [2.267, 2.287, 2.309]}, "saddle": {"mean_distance_from_In_to_its_4_nearest_Si_Å": [2.559, 2.577, 2.595], "mean_distance_from_an_empty_site_of_Co_to_its_neighbours_less_any_that_has_left_its_site_Å": [2.324, 2.342, 2.359]}, "barrier_eV": [3.128, 3.035, 2.941]}, "biaxial_strain_on_(0 0 1)_unless_another_is_named": {"strain_%": [-2.0, -1.0, 0.0, 1.0, 2.0], "stress_GPa": [-4.57, -2.27, 0.0, 2.28, 4.63], "volume_change_per_unit_strain": 0.78, "lowest_form": {"plane": ["(0 1 0)", "(0 1 0)", null, "(0 0 1)", "(0 0 1)"], "mean_distance_from_In_to_its_2_nearest_Co_Å": [2.498, 2.505, 2.513, 2.517, 2.523], "mean_distance_from_an_empty_site_of_Co_to_its_neighbours_less_any_that_has_left_its_site_Å": [2.27, 2.277, 2.287, 2.298, 2.312]}, "saddle": {"plane": ["(0 0 1)", "(0 0 1)", null, "(1 0 0)", "(1 0 0)"], "mean_distance_from_In_to_its_4_nearest_Si_Å": [2.561, 2.569, 2.577, 2.585, 2.595], "mean_distance_from_an_empty_site_of_Co_to_its_neighbours_less_any_that_has_left_its_site_Å": [2.325, 2.333, 2.342, 2.352, 2.363]}, "barrier_eV": [2.999, 3.017, 3.035, 2.972, 2.936]}, "uniaxial_stress_along_[1 0 0]_unless_another_is_named": {"strain_%": [-1.0, 0.0, 1.0], "stress_GPa": [-1.47, 0.0, 1.36], "volume_change_per_unit_strain": 0.24, "lowest_form": {"direction": ["[0 0 1]", null, "[1 0 0]"], "mean_distance_from_In_to_its_2_nearest_Co_Å": [2.508, 2.513, 2.515], "mean_distance_from_an_empty_site_of_Co_to_its_neighbours_less_any_that_has_left_its_site_Å": [2.283, 2.287, 2.291]}, "saddle": {"direction": ["[1 0 0]", null, "[0 0 1]"], "mean_distance_from_In_to_its_4_nearest_Si_Å": [2.573, 2.577, 2.58], "mean_distance_from_an_empty_site_of_Co_to_its_neighbours_less_any_that_has_left_its_site_Å": [2.34, 2.342, 2.345]}, "barrier_eV": [3.036, 3.035, 2.981]}}, "run_times": ["PBEsol relaxation and search for lower states of the perfect supercell, in the DFT code (96 atoms): 67 s on 16 vCPUs (AMD EPYC).", "PBEsol relaxation and search for lower states, in the DFT code (95 atoms): 311 s on 16 vCPUs (AMD EPYC).", "PBEsol relaxations and searches for lower states under strain of the perfect supercell, in the DFT code, 6 runs (96 atoms): 113 to 405 s each on 16 vCPUs (AMD EPYC).", "PBEsol relaxations and searches for lower states under strain, in the DFT code (95 atoms): 1,777 s on 16 vCPUs (Intel Xeon).", "PBEsol relaxations and searches for lower states under strain, in the DFT code, in which at least one calculation stopped for want of memory, 2 runs (95 atoms): 275 to 500 s each on 16 vCPUs (AMD EPYC).", "PBEsol relaxations and searches for lower states under strain, in the DFT code, 2 runs (95 atoms): 681 to 902 s each on 32 vCPUs (AMD EPYC).", "PBEsol saddle search, in the DFT code (95 atoms): 260 s on 16 vCPUs (AMD EPYC).", "PBEsol saddle search and search for lower states, in the DFT code, in which at least one calculation stopped for want of memory (95 atoms): 509 s on 16 vCPUs (Intel Xeon).", "PBEsol saddle search and search for lower states, in the DFT code (95 atoms): 841 s on 32 vCPUs (Intel Xeon).", "PBEsol saddle searches and searches for lower states under strain, in the DFT code, in which at least one calculation stopped for want of memory, 3 runs (95 atoms): 381 to 549 s each on 16 vCPUs (AMD EPYC, Intel Xeon).", "PBEsol saddle searches and searches for lower states under strain, in the DFT code, 3 runs (95 atoms): 577 to 2,479 s each on 32 vCPUs (AMD EPYC, Intel Xeon).", "r²SCAN relaxation and search for lower states of the perfect supercell, in the DFT code (96 atoms): 124 s on 16 vCPUs (AMD EPYC).", "r²SCAN relaxation and search for lower states, in the DFT code, in which at least one calculation stopped for want of memory (95 atoms): 334 s on 16 vCPUs (AMD EPYC).", "r²SCAN relaxation and search for lower states, in the DFT code (95 atoms): 529 s on 32 vCPUs (AMD EPYC).", "r²SCAN saddle search and search for lower states, in the DFT code, in which at least one calculation stopped for want of memory (95 atoms): 727 s on 16 vCPUs (Intel Xeon).", "r²SCAN saddle search and search for lower states, in the DFT code, in which at least one calculation stopped for want of memory (95 atoms): 1,888 s on 32 vCPUs (AMD EPYC).", "r²SCAN saddle search and search for lower states, in the DFT code (95 atoms): 1,056 s on 32 vCPUs (AMD EPYC).", "RPBE relaxation and search for lower states of the perfect supercell, in the DFT code (96 atoms): 47 s on 16 vCPUs (AMD EPYC).", "RPBE relaxation and search for lower states, in the DFT code (95 atoms): 330 s on 16 vCPUs (AMD EPYC).", "RPBE saddle search and search for lower states, in the DFT code, in which at least one calculation stopped for want of memory (95 atoms): 594 s on 16 vCPUs (Intel Xeon).", "RPBE saddle search and search for lower states, in the DFT code (95 atoms): 383 s on 32 vCPUs (AMD EPYC)."]}